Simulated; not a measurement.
{"series": "The residual resistivity of amorphous Ni–Al–O with Ni:Al about 4:1", "what_changes": "the share of O", "about": "These values are gathered from the members' own records, and the series may have further members that aren't given here. A pair of members is compared in the methods that have both. The methods disagree on it if two put it in opposite orders, each by more than any stated margin, and it's otherwise too close to tell if one is within that margin. Signs are counted likewise. A percentage is null where the mean size is within the margin. Agreement between methods doesn't show that they're right.", "quantities": [{"quantity": "the residual resistivity, in µΩ·cm", "methods_and_checks": ["The Kubo–Greenwood formula on plane-wave DFT in VASP, with our own extrapolation from an added scattering rate η to none, in three glasses of about 140 atoms that a learned potential quenched, with their atoms at rest after relaxations by a learned potential and then PBEsol. The cells' scatter leaves a value unsure by several per cent or more, in all the methods alike, so close members' order is unsure. We haven't tested the size of the glass's cell, or the speed of its quench. This method missed its lab check on glasses. r²SCAN (or PBEsol, for one with moments) was off by a factor of 1.5 on average, where our limit for passing is 1.35, against the measured resistivities of 14 amorphous alloys of transition metals with Si, Al or N. It was too low for 12 of them, and sevenfold too low for the richest in Si. It also put two of Ti with Si in the wrong order, among three pairs that differ only in composition. All were of two elements, only one had N, and none had Cu, Ru, Rh, Ir, B, C, O or two transition metals."], "members": [{"member": "10.0 at.% O", "note": "Its moments began parallel, and its electrons' spins never flip. Unaligned moments or spin–orbit coupling could raise the value. r²SCAN tends to overestimate metals' moments. Its elements have begun to part, on the scale of the whole cell, so the value may depend on the cell's size.", "PBEsol": 105.0, "r²SCAN": 95.4, "LDA": 110.0}, {"member": "25.0 at.% O", "note": "In r²SCAN the cells have so few levels near the Fermi level, in one spin, that the extrapolation is doubtful. Its moments began parallel, and its electrons' spins never flip. Unaligned moments or spin–orbit coupling could raise the value. r²SCAN tends to overestimate metals' moments. Its elements have begun to part, on the scale of the whole cell, so the value may depend on the cell's size.", "PBEsol": 182.0, "r²SCAN": 201.0, "LDA": 203.0}, {"member": "40.0 at.% O", "note": "In r²SCAN the cells have so few levels near the Fermi level, in one spin, that the extrapolation is doubtful. Its moments began parallel, and its electrons' spins never flip. Unaligned moments or spin–orbit coupling could raise the value. r²SCAN tends to overestimate metals' moments. Above about 300 µΩ·cm, localisation and the functionals' too small gaps matter, so the true value may be far higher. The methods differ by over 30%. Its elements have begun to part, on the scale of the whole cell, so the value may depend on the cell's size.", "PBEsol": 422.0, "r²SCAN": 846.0, "LDA": 374.0}], "agreement": {"margin": 10.0, "all methods": {"on_each_member's_sign": {"agree": 3, "disagree": 0}, "on_each_pair's_order": {"agree": 3, "disagree": 0}}, "r²SCAN against PBEsol": {"on_each_member's_sign": {"agree": 3, "disagree": 0}, "on_each_pair's_order": {"agree": 3, "disagree": 0}, "mean_difference": 144.0, "mean_absolute_difference_as_percent_of_the_mean_size": 63.8, "mean_absolute_difference_in_changes_between_members_as_percent_of_their_mean_size": 136.8}, "LDA against PBEsol": {"on_each_member's_sign": {"agree": 3, "disagree": 0}, "on_each_pair's_order": {"agree": 3, "disagree": 0}, "mean_difference": -7.33, "mean_absolute_difference_as_percent_of_the_mean_size": 10.4, "mean_absolute_difference_in_changes_between_members_as_percent_of_their_mean_size": 21.8}}}]}